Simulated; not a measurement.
{"formula": "LaNiSb", "space_group": "I4_1md", "property": "relaxed structure and formation energy", "method": {"name": "r²SCAN", "program": "dft", "known_error": "On compounds other than oxides and halides in our tests, it missed measured formation enthalpies by 0.06 eV per atom and volumes by 1.6% on average. Its competing phases and elements may have used any of our builds. Put on one zero, their energies agreed within 0.13 meV per atom in nine of ten, but about one magnetic run in fifty ended in another state."}, "notes": ["A learned potential took the relaxation's first steps, and DFT finished it. No distortion of lower symmetry was looked for, except any that an order of spins or orbitals brings, so the crystal may be unstable against one.", "The values with spin–orbit coupling rest on a further run, with no atom moved. All the others leave it out.", "The hull is built from a list of measured and predicted phases of these elements, in the same method. Most of those were relaxed by a learned potential and then loosely by DFT, which in a few left the potential's cell as it was.", "In our tests the cohesive energies of 22 transition metals missed by 0.4 eV per atom on average, and a compound carries its elements' errors in proportion.", "The states at the Fermi level are averaged over about 0.1 eV.", "The formation energy is relative to double hcp La, ferromagnetic fcc Ni and rhombohedral Sb."], "values": {"formation_energy_eV_per_atom": -0.953, "energy_above_hull_meV_per_atom": 70, "cohesive_energy_eV_per_atom": 4.66, "band_gap_eV": 0.0, "states_at_fermi_level_per_eV_per_atom": 0.55, "unenhanced_sommerfeld_coefficient_mJ_per_K2_per_mol_of_atoms": 1.3, "density_g_per_cm3": 7.4, "volume_Å3_per_atom": 23.89, "magnetic_order": "none", "formation_energy_with_spin_orbit_eV_per_atom": -0.954, "band_gap_with_spin_orbit_eV": 0.0, "states_at_fermi_level_with_spin_orbit_per_eV_per_atom": 0.55, "dimensions_of_bonding": 3, "is_polar": true, "nearest_neighbours_Å": {"Ni–Sb": 2.51, "La–Sb": 3.32}, "neighbours": {"La": "6 Sb (4 at 3.32 and 2 at 3.34 Å) and 6 Ni (4 at 3.32 and 2 at 3.33 Å)", "Ni": "3 Sb (2 at 2.51 and 1 at 2.54 Å) and 6 La (4 at 3.32 and 2 at 3.33 Å)", "Sb": "3 Ni (2 at 2.51 and 1 at 2.54 Å) and 6 La (4 at 3.32 and 2 at 3.34 Å)"}, "lowest_mixture_of_other_formulas": [{"formula": "LaSb", "space_group": "Fm-3m", "share_of_atoms": 0.667, "formation_energy_eV_per_atom": -1.534, "structure_is_from": "the Materials Project"}, {"formula": "Ni", "share_of_atoms": 0.333}], "energy_above_that_mixture_meV_per_atom": 70}, "structure": {"cell": {"a": 4.339, "c": 15.223}, "sites": [["La", "4a", 0, 0, 0], ["Ni", "4a", 0, 0, 0.4164], ["Sb", "4a", 0, 0, 0.5832]], "relaxed_in": "r²SCAN", "before_relaxation": {"source": "a calculated one from the Alexandria database", "space_group": "I4_1md", "cell": {"a": 4.335, "c": 15.355}, "sites": [["La", "4a", 0, 0, 0], ["Ni", "4a", 0, 0, 0.4179], ["Sb", "4a", 0, 0, 0.5839]]}}, "notes_on_the_results": {"notes": ["Another structure of this formula, one from the Materials Project in space group P6_3/mmc, lies 15 meV per atom below the crystal. That structure has a formation energy of −0.968 eV per atom and 23.8 Å³ per atom, and is listed with 6 atoms in its primitive cell. On its own mesh of k-points, that structure's gap is zero in r²SCAN.", "No lower state came from starting with parallel or opposed spins. The first, coarse run had moments, which died in the relaxation."]}, "run_times": {"relaxation_and_ground_state": ["The learned potential PET-OMat, first guess at the structure, which DFT may not use (6 atoms): 9 s on 4 vCPUs (AMD EPYC).", "r²SCAN single point, 8 runs (6 atoms): from 8 s (243 k-points, light settings) to 25 s (243 k-points, spin-polarised, light settings) on 4 vCPUs (Intel Xeon), summing to 2.1 min.", "r²SCAN single point, 2 runs (spin-polarised, light settings): 17 s (12 atoms, 128 k-points) and 42 s (24 atoms, 64 k-points) on 16 vCPUs (Intel Xeon).", "r²SCAN relaxation, 2 runs (6 atoms, 288 k-points, spin-polarised, 6 steps): 24 to 26 s each on 16 vCPUs (Intel Xeon).", "r²SCAN single point with band energies (6 atoms, 400 k-points, bands at 172 k-points): 33 s on 4 vCPUs (Intel Xeon).", "r²SCAN single point with density of states (6 atoms, 147 k-points, 1,176-point k-mesh for the density of states): 18 s on 4 vCPUs (Intel Xeon).", "r²SCAN+SOC single point with density of states (6 atoms, 147 k-points, 1,176-point k-mesh for the density of states): 18 s on 16 vCPUs (Intel Xeon).", "Together these used 46 vCPU-minutes."]}}